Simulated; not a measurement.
{"material": "amorphous GaYO₃ on 4H-SiC", "family": "amorphous insulators on GaN and silicon carbide", "design": {"channel": "4H-SiC", "host": "Y", "guest": "Ga", "share": 0.5, "nitrogen": 0}, "what": "one periodic stack of amorphous GaYO₃ and 4H-SiC(0001), with two interfaces", "formula": "Ga20Y20C120H24O72Si120", "method": "Quenched from the melt with the learned potential PET-MAD, and partly relaxed in r²SCAN with the channel's inner planes held. The barriers use this stack's line-up, HSE06 edges for the channel, and dielectric-dependent PBE0 edges for the vibrating glass. The channel is two mirrored halves, whose backs are capped with hydrogen and face each other across a gap.", "check_against_measurements": {"summary": "Barriers for holes were compared with 18 photoemission values from three groups, mostly of simple oxides on GaN. A change of insulator within one group's values was 0.63 eV off, against 1.03 eV for predicting no change, but among the metal oxides alone it was hardly better than predicting no change. Barriers for electrons failed the same check (1.6 eV off, no better than no change), and oxynitrides, the interface's own dipole and the other properties are unchecked.", "properties": {"barrier for holes": {"bar": "missed, with an error in a change of 0.63 eV, where 0.5 was allowed and predicting no change gives 1.03", "least_change_taken_as_resolved": "0.65 eV"}}, "failed": {"barrier for electrons": "an error in a change of 1.63 eV, against a bar of 0.50 and 1.60 for predicting no change"}}, "known_limit": "Against 12 measured cases on GaN and SiC, ten of this method's conduction edges were within about 0.8 eV, as often high as low. MgO's was about 3 eV too low, and that of an oxide of Al and Ti 1.5 eV too high. So a change in the barrier for electrons between insulators was no better than predicting none.", "caveats": ["By our own rule, a cell is partly crystallised if its cations' strongest Bragg peak is over half a perfect crystal's. Glassy ones have 0.15 to 0.4 of it, and some lie between.", "The hybrid's gaps of these glasses can miss those of real films by about 2 eV either way. Silica's is 9.9 eV against a measured 8.9 (Afanas'ev and Stesmans, 2000), and MgO's barriers on GaN are 2.3 eV for holes and 0.1 for electrons, against a measured 1.2 and 2.8 (Supardan and colleagues, 2019)."], "quench_ps": 13.8, "partly_crystallised": false, "strongest_bragg_peak_of_the_cations": 0.33, "barriers_ev": {"electrons": -0.213, "holes": 2.499}, "r2scan_gap_at_one_k_point_ev": 2.026, "largest_force_left_ev_angstrom": 0.19, "structure_from_learned_potential": {"lattice_angstrom": [[9.228, 5.328, 0.0], [-9.228, 5.328, 0.0], [0.0, 0.0, 44.974]], "sites_fractional": [["Si", 0.0054, 0.4996, 0.6101], ["Si", 0.1667, 0.8304, 0.6094], ["Si", 0.9983, 0.9984, 0.6098], ["Si", 0.1638, 0.3285, 0.6094], ["Si", 0.3336, 0.6686, 0.608], ["Si", 0.3284, 0.1624, 0.6086], ["Si", 0.4988, 0.5022, 0.61], ["Si", 0.666, 0.8343, 0.6105], ["Si", 0.5005, 0.0079, 0.6089], ["Si", 0.6705, 0.3351, 0.6107], ["Si", 0.8311, 0.6662, 0.6116], ["Si", 0.8344, 0.1673, 0.6116], ["C", 0.1671, 0.6666, 0.5949], ["C", 0.3308, 0.9989, 0.5946], ["C", 0.1639, 0.1633, 0.5949], ["C", 0.3321, 0.4992, 0.5955], ["C", 0.5017, 0.8372, 0.5958], ["C", 0.4994, 0.3329, 0.597], ["C", 0.6662, 0.6677, 0.5962], ["C", 0.8326, 0.9993, 0.5965], ["C", 0.67, 0.1704, 0.5957], ["C", 0.8362, 0.5021, 0.5968], ["C", 0.9984, 0.8314, 0.5964], ["C", 0.9994, 0.3318, 0.5955], ["Si", 0.1664, 0.6666, 0.5532], ["Si", 0.3326, 0.9997, 0.5531], ["Si", 0.1658, 0.1657, 0.5532], ["Si", 0.333, 0.4997, 0.5535], ["Si", 0.5007, 0.8342, 0.5536], ["Si", 0.5, 0.3332, 0.554], ["Si", 0.6668, 0.6671, 0.5539], ["Si", 0.8331, 0.9999, 0.554], ["Si", 0.6679, 0.1678, 0.5538], ["Si", 0.8339, 0.5005, 0.5542], ["Si", 0.9993, 0.8327, 0.5539], ["Si", 0.9994, 0.3328, 0.5538], ["C", 0.1667, 0.5, 0.5395], ["C", 0.3333, 0.8333, 0.5395], ["C", 0.1667, 1.0, 0.5395], ["C", 0.3333, 0.3333, 0.5395], ["C", 0.5, 0.6667, 0.5395], ["C", 0.5, 0.1667, 0.5395], ["C", 0.6667, 0.5, 0.5395], ["C", 0.8333, 0.8333, 0.5395], ["C", 0.6667, 1.0, 0.5395], ["C", 0.8333, 0.3333, 0.5395], ["C", 0.0, 0.6667, 0.5395], ["C", 0.0, 0.1667, 0.5395], ["Si", 0.1667, 0.5, 0.4974], ["Si", 0.3333, 0.8333, 0.4974], ["Si", 0.1667, 1.0, 0.4974], ["Si", 0.3333, 0.3333, 0.4974], ["Si", 0.5, 0.6667, 0.4974], ["Si", 0.5, 0.1667, 0.4974], ["Si", 0.6667, 0.5, 0.4974], ["Si", 0.8333, 0.8333, 0.4974], ["Si", 0.6667, 1.0, 0.4974], ["Si", 0.8333, 0.3333, 0.4974], ["Si", 0.0, 0.6667, 0.4974], ["Si", 0.0, 0.1667, 0.4974], ["C", 0.1667, 0.6667, 0.4833], ["C", 0.3333, 0.0, 0.4833], ["C", 0.1667, 0.1667, 0.4833], ["C", 0.3333, 0.5, 0.4833], ["C", 0.5, 0.8333, 0.4833], ["C", 0.5, 0.3333, 0.4833], ["C", 0.6667, 0.6667, 0.4833], ["C", 0.8333, 0.0, 0.4833], ["C", 0.6667, 0.1667, 0.4833], ["C", 0.8333, 0.5, 0.4833], ["C", 0.0, 0.8333, 0.4833], ["C", 0.0, 0.3333, 0.4833], ["Si", 0.1667, 0.6667, 0.4414], ["Si", 0.3333, 0.0, 0.4414], ["Si", 0.1667, 0.1667, 0.4414], ["Si", 0.3333, 0.5, 0.4414], ["Si", 0.5, 0.8333, 0.4414], ["Si", 0.5, 0.3333, 0.4414], ["Si", 0.6667, 0.6667, 0.4414], ["Si", 0.8333, 0.0, 0.4414], ["Si", 0.6667, 0.1667, 0.4414], ["Si", 0.8333, 0.5, 0.4414], ["Si", 0.0, 0.8333, 0.4414], ["Si", 0.0, 0.3333, 0.4414], ["C", 1.0, 0.5, 0.4275], ["C", 0.1667, 0.8333, 0.4275], ["C", 0.0, 0.0, 0.4275], ["C", 0.1667, 0.3333, 0.4275], ["C", 0.3333, 0.6667, 0.4275], ["C", 0.3333, 0.1667, 0.4275], ["C", 0.5, 0.5, 0.4275], ["C", 0.6667, 0.8333, 0.4275], ["C", 0.5, 1.0, 0.4275], ["C", 0.6667, 0.3333, 0.4275], ["C", 0.8333, 0.6667, 0.4275], ["C", 0.8333, 0.1667, 0.4275], ["Si", 1.0, 0.5, 0.3854], ["Si", 0.1667, 0.8333, 0.3854], ["Si", 0.0, 0.0, 0.3854], ["Si", 0.1667, 0.3333, 0.3854], ["Si", 0.3333, 0.6667, 0.3854], ["Si", 0.3333, 0.1667, 0.3854], ["Si", 0.5, 0.5, 0.3854], ["Si", 0.6667, 0.8333, 0.3854], ["Si", 0.5, 1.0, 0.3854], ["Si", 0.6667, 0.3333, 0.3854], ["Si", 0.8333, 0.6667, 0.3854], ["Si", 0.8333, 0.1667, 0.3854], ["C", 0.1667, 0.6667, 0.3714], ["C", 0.3333, 0.0, 0.3714], ["C", 0.1667, 0.1667, 0.3714], ["C", 0.3333, 0.5, 0.3714], ["C", 0.5, 0.8333, 0.3714], ["C", 0.5, 0.3333, 0.3714], ["C", 0.6667, 0.6667, 0.3714], ["C", 0.8333, 0.0, 0.3714], ["C", 0.6667, 0.1667, 0.3714], ["C", 0.8333, 0.5, 0.3714], ["C", 0.0, 0.8333, 0.3714], ["C", 0.0, 0.3333, 0.3714], ["H", 0.1667, 0.6667, 0.3476], ["H", 0.3333, 0.0, 0.3476], ["H", 0.1667, 0.1667, 0.3476], ["H", 0.3333, 0.5, 0.3476], ["H", 0.5, 0.8333, 0.3476], ["H", 0.5, 0.3333, 0.3476], ["H", 0.6667, 0.6667, 0.3476], ["H", 0.8333, 0.0, 0.3476], ["H", 0.6667, 0.1667, 0.3476], ["H", 0.8333, 0.5, 0.3476], ["H", 0.0, 0.8333, 0.3476], ["H", 0.0, 0.3333, 0.3476], ["Si", 0.9978, 0.5018, 0.9998], ["Si", 0.1633, 0.8336, 0.9998], ["Si", 0.9982, 0.9985, 0.0032], ["Si", 0.1649, 0.3305, 0.0009], ["Si", 0.3296, 0.6643, 0.9999], ["Si", 0.3305, 0.1646, 0.0011], ["Si", 0.5016, 0.4991, 0.9999], ["Si", 0.6629, 0.8312, 0.0001], ["Si", 0.4998, 0.9996, 0.9985], ["Si", 0.6626, 0.3313, 0.9981], ["Si", 0.8313, 0.6687, 0.0], ["Si", 0.8354, 0.1679, 0.9987], ["C", 0.1642, 0.6672, 0.0136], ["C", 0.3331, 0.9983, 0.0133], ["C", 0.1659, 0.1666, 0.0153], ["C", 0.3322, 0.4985, 0.0136], ["C", 0.4966, 0.8328, 0.0135], ["C", 0.4986, 0.3309, 0.0139], ["C", 0.6657, 0.6669, 0.0142], ["C", 0.8303, 1.0, 0.0139], ["C", 0.6664, 0.1662, 0.0124], ["C", 0.8295, 0.499, 0.0129], ["C", 0.9983, 0.8314, 0.0151], ["C", 0.9997, 0.335, 0.0135], ["Si", 0.1662, 0.6668, 0.0558], ["Si", 0.3337, 0.9995, 0.0558], ["Si", 0.167, 0.1672, 0.0567], ["Si", 0.3332, 0.4998, 0.0558], ["Si", 0.4993, 0.8335, 0.0557], ["Si", 0.5002, 0.333, 0.0558], ["Si", 0.6666, 0.6668, 0.056], ["Si", 0.8323, 0.0001, 0.056], ["Si", 0.6665, 0.1666, 0.0552], ["Si", 0.8323, 0.4996, 0.0555], ["Si", 0.9996, 0.8324, 0.0565], ["Si", 0.9998, 0.3337, 0.0558], ["C", 0.1667, 0.5, 0.0699], ["C", 0.3333, 0.8333, 0.0699], ["C", 0.1667, 1.0, 0.0699], ["C", 0.3333, 0.3333, 0.0699], ["C", 0.5, 0.6667, 0.0699], ["C", 0.5, 0.1667, 0.0699], ["C", 0.6667, 0.5, 0.0699], ["C", 0.8333, 0.8333, 0.0699], ["C", 0.6667, 1.0, 0.0699], ["C", 0.8333, 0.3333, 0.0699], ["C", 0.0, 0.6667, 0.0699], ["C", 0.0, 0.1667, 0.0699], ["Si", 0.1667, 0.5, 0.112], ["Si", 0.3333, 0.8333, 0.112], ["Si", 0.1667, 1.0, 0.112], ["Si", 0.3333, 0.3333, 0.112], ["Si", 0.5, 0.6667, 0.112], ["Si", 0.5, 0.1667, 0.112], ["Si", 0.6667, 0.5, 0.112], ["Si", 0.8333, 0.8333, 0.112], ["Si", 0.6667, 1.0, 0.112], ["Si", 0.8333, 0.3333, 0.112], ["Si", 0.0, 0.6667, 0.112], ["Si", 0.0, 0.1667, 0.112], ["C", 0.1667, 0.6667, 0.126], ["C", 0.3333, 0.0, 0.126], ["C", 0.1667, 0.1667, 0.126], ["C", 0.3333, 0.5, 0.126], ["C", 0.5, 0.8333, 0.126], ["C", 0.5, 0.3333, 0.126], ["C", 0.6667, 0.6667, 0.126], ["C", 0.8333, 0.0, 0.126], ["C", 0.6667, 0.1667, 0.126], ["C", 0.8333, 0.5, 0.126], ["C", 0.0, 0.8333, 0.126], ["C", 0.0, 0.3333, 0.126], ["Si", 0.1667, 0.6667, 0.168], ["Si", 0.3333, 0.0, 0.168], ["Si", 0.1667, 0.1667, 0.168], ["Si", 0.3333, 0.5, 0.168], ["Si", 0.5, 0.8333, 0.168], ["Si", 0.5, 0.3333, 0.168], ["Si", 0.6667, 0.6667, 0.168], ["Si", 0.8333, 0.0, 0.168], ["Si", 0.6667, 0.1667, 0.168], ["Si", 0.8333, 0.5, 0.168], ["Si", 0.0, 0.8333, 0.168], ["Si", 0.0, 0.3333, 0.168], ["C", 1.0, 0.5, 0.1818], ["C", 0.1667, 0.8333, 0.1818], ["C", 0.0, 0.0, 0.1818], ["C", 0.1667, 0.3333, 0.1818], ["C", 0.3333, 0.6667, 0.1818], ["C", 0.3333, 0.1667, 0.1818], ["C", 0.5, 0.5, 0.1818], ["C", 0.6667, 0.8333, 0.1818], ["C", 0.5, 1.0, 0.1818], ["C", 0.6667, 0.3333, 0.1818], ["C", 0.8333, 0.6667, 0.1818], ["C", 0.8333, 0.1667, 0.1818], ["Si", 1.0, 0.5, 0.2239], ["Si", 0.1667, 0.8333, 0.2239], ["Si", 0.0, 0.0, 0.2239], ["Si", 0.1667, 0.3333, 0.2239], ["Si", 0.3333, 0.6667, 0.2239], ["Si", 0.3333, 0.1667, 0.2239], ["Si", 0.5, 0.5, 0.2239], ["Si", 0.6667, 0.8333, 0.2239], ["Si", 0.5, 1.0, 0.2239], ["Si", 0.6667, 0.3333, 0.2239], ["Si", 0.8333, 0.6667, 0.2239], ["Si", 0.8333, 0.1667, 0.2239], ["C", 0.1667, 0.6667, 0.238], ["C", 0.3333, 0.0, 0.238], ["C", 0.1667, 0.1667, 0.238], ["C", 0.3333, 0.5, 0.238], ["C", 0.5, 0.8333, 0.238], ["C", 0.5, 0.3333, 0.238], ["C", 0.6667, 0.6667, 0.238], ["C", 0.8333, 0.0, 0.238], ["C", 0.6667, 0.1667, 0.238], ["C", 0.8333, 0.5, 0.238], ["C", 0.0, 0.8333, 0.238], ["C", 0.0, 0.3333, 0.238], ["H", 0.1667, 0.6667, 0.2618], ["H", 0.3333, 0.0, 0.2618], ["H", 0.1667, 0.1667, 0.2618], ["H", 0.3333, 0.5, 0.2618], ["H", 0.5, 0.8333, 0.2618], ["H", 0.5, 0.3333, 0.2618], ["H", 0.6667, 0.6667, 0.2618], ["H", 0.8333, 0.0, 0.2618], ["H", 0.6667, 0.1667, 0.2618], ["H", 0.8333, 0.5, 0.2618], ["H", 0.0, 0.8333, 0.2618], ["H", 0.0, 0.3333, 0.2618], ["O", 0.4215, 0.7894, 0.9113], ["Ga", 0.9693, 0.341, 0.9403], ["Y", 0.0345, 0.4381, 0.8725], ["O", 0.9367, 0.0567, 0.8059], ["Y", 0.1825, 0.6947, 0.9285], ["O", 0.5253, 0.3345, 0.8317], ["O", 0.5071, 0.4984, 0.9643], ["Ga", 0.0067, 0.7072, 0.8603], ["O", 0.6615, 0.8302, 0.6482], ["O", 0.1501, 0.9648, 0.7031], ["O", 0.0755, 0.6337, 0.7669], ["O", 0.0556, 0.7133, 0.8185], ["Ga", 0.7814, 0.6843, 0.7281], ["Y", 0.4892, 0.317, 0.6744], ["Y", 0.7814, 0.4974, 0.927], ["O", 0.4962, 0.0234, 0.6444], ["O", 0.1811, 0.1812, 0.858], ["Ga", 0.5473, 0.7543, 0.8864], ["O", 0.8797, 0.5102, 0.8604], ["O", 0.023, 0.503, 0.6463], ["O", 0.9958, 0.8685, 0.8597], ["O", 0.0099, 0.9988, 0.9673], ["Ga", 0.5129, 0.7656, 0.8132], ["Y", 0.4671, 0.173, 0.9271], ["O", 0.0357, 0.1667, 0.7209], ["O", 0.7017, 0.9137, 0.9062], ["O", 0.14, 0.4633, 0.9162], ["Ga", 0.1344, 0.0151, 0.8805], ["O", 0.6765, 0.3443, 0.6474], ["O", 0.5949, 0.626, 0.7507], ["O", 0.665, 0.0169, 0.7038], ["Ga", 0.8326, 0.8618, 0.7945], ["O", 0.6519, 0.5293, 0.6986], ["O", 0.6037, 0.0825, 0.7591], ["O", 0.7809, 0.333, 0.7163], ["Y", 0.2324, 0.4915, 0.6739], ["O", 0.9058, 0.7991, 0.7631], ["O", 0.5864, 0.3602, 0.8968], ["O", 0.9808, 0.7022, 0.9141], ["O", 0.3446, 0.7608, 0.8002], ["Ga", 0.9021, 0.47, 0.7451], ["O", 0.7698, 0.6869, 0.8131], ["O", 0.2999, 0.0155, 0.8952], ["O", 0.271, 0.46, 0.7512], ["O", 0.9958, 0.5042, 0.9626], ["O", 0.0999, 0.3751, 0.8292], ["Ga", 0.5754, 0.9014, 0.9391], ["Ga", 0.1638, 0.1564, 0.9431], ["O", 0.3207, 0.6575, 0.9636], ["Ga", 0.0349, 0.1795, 0.8369], ["O", 0.6534, 0.3283, 0.9615], ["Ga", 0.9104, 0.655, 0.79], ["Y", 0.5706, 0.836, 0.7364], ["O", 0.7656, 0.8204, 0.7045], ["O", 0.1683, 0.832, 0.646], ["O", 0.5015, 0.5103, 0.6468], ["Y", 0.4722, 0.1408, 0.7921], ["Y", 0.4044, 0.359, 0.8691], ["O", 0.8586, 0.3524, 0.9095], ["Ga", 0.6553, 0.6704, 0.671], ["Ga", 0.1596, 0.9822, 0.6632], ["O", 0.5853, 0.0944, 0.8852], ["Y", 0.7936, 0.1456, 0.787], ["O", 0.8494, 0.1776, 0.9622], ["Ga", 0.991, 0.8413, 0.9418], ["Ga", 0.2226, 0.843, 0.7987], ["O", 0.6531, 0.8273, 0.9641], ["Ga", 0.6185, 0.1537, 0.7204], ["Y", 0.1667, 0.7926, 0.7285], ["O", 0.8955, 0.1796, 0.8633], ["O", 0.1578, 0.3151, 0.9635], ["Y", 0.877, 0.0465, 0.6826], ["O", 0.419, 0.286, 0.7692], ["O", 0.9697, 0.3462, 0.7653], ["O", 0.2564, 0.9609, 0.7657], ["O", 0.9243, 0.6331, 0.719], ["O", 0.8167, 0.6612, 0.6485], ["O", 0.0036, 0.9959, 0.6472], ["Y", 0.5667, 0.4898, 0.7927], ["O", 0.3284, 0.9896, 0.8263], ["O", 0.6682, 0.1714, 0.8192], ["Y", 0.6823, 0.3053, 0.8573], ["O", 0.3179, 0.1537, 0.9647], ["O", 0.4729, 0.5662, 0.8899], ["O", 0.503, 0.0025, 0.9606], ["O", 0.1716, 0.6915, 0.8748], ["Y", 0.4755, 0.8612, 0.6725], ["Y", 0.3549, 0.4975, 0.9342], ["O", 0.3748, 0.8229, 0.7178], ["O", 0.1633, 0.3183, 0.6451], ["O", 0.0506, 0.0072, 0.9166], ["O", 0.7751, 0.4759, 0.7749], ["O", 0.4304, 0.5692, 0.8141], ["O", 0.8383, 0.6805, 0.9634], ["O", 0.8381, 0.1596, 0.6474], ["O", 0.0772, 0.4841, 0.7082], ["O", 0.3303, 0.3481, 0.7028], ["O", 0.3141, 0.1501, 0.6457], ["Ga", 0.0836, 0.3476, 0.7325], ["O", 0.6647, 0.879, 0.7866], ["Y", 0.8636, 0.4927, 0.6774], ["Y", 0.1947, 0.522, 0.7909], ["Y", 0.3752, 0.9083, 0.8654], ["O", 0.4705, 0.6543, 0.6975], ["O", 0.3342, 0.6747, 0.6445], ["O", 0.5684, 0.857, 0.8514], ["Y", 0.2585, 0.1551, 0.7335], ["Ga", 0.4405, 0.5093, 0.7255], ["Ga", 0.7236, 0.0456, 0.8771], ["O", 0.152, 0.8327, 0.963], ["O", 0.459, 0.1665, 0.7106], ["O", 0.3096, 0.2813, 0.9156]]}, "structure_after_r2scan": {"lattice_angstrom": [[9.228, 5.328, 0.0], [-9.228, 5.328, 0.0], [0.0, 0.0, 44.974]], "sites_fractional": [["Si", 0.007, 0.4993, 0.6097], ["Si", 0.1677, 0.8314, 0.6095], ["Si", 0.9985, 0.9987, 0.6092], ["Si", 0.1661, 0.3298, 0.6093], ["Si", 0.3341, 0.6675, 0.6084], ["Si", 0.3281, 0.1616, 0.608], ["Si", 0.5009, 0.5028, 0.6097], ["Si", 0.6668, 0.8343, 0.6097], ["Si", 0.5011, 0.0066, 0.609], ["Si", 0.6715, 0.3343, 0.61], ["Si", 0.8353, 0.6654, 0.6099], ["Si", 0.8347, 0.167, 0.6112], ["C", 0.1683, 0.6671, 0.5951], ["C", 0.332, 0.9986, 0.5945], ["C", 0.1644, 0.164, 0.5947], ["C", 0.334, 0.4997, 0.5955], ["C", 0.5017, 0.8362, 0.5958], ["C", 0.4999, 0.3326, 0.597], ["C", 0.6686, 0.6678, 0.5959], ["C", 0.833, 0.9995, 0.5961], ["C", 0.6701, 0.1693, 0.5956], ["C", 0.8376, 0.5006, 0.5962], ["C", 0.0003, 0.8323, 0.5959], ["C", 0.0006, 0.3315, 0.5955], ["Si", 0.1667, 0.6668, 0.5533], ["Si", 0.3328, 0.9994, 0.5531], ["Si", 0.1658, 0.1659, 0.5531], ["Si", 0.3333, 0.4998, 0.5535], ["Si", 0.5005, 0.834, 0.5536], ["Si", 0.4999, 0.333, 0.5539], ["Si", 0.6671, 0.6671, 0.5537], ["Si", 0.8332, 0.0, 0.5538], ["Si", 0.6678, 0.1675, 0.5537], ["Si", 0.8344, 0.4999, 0.5538], ["Si", 0.9999, 0.833, 0.5537], ["Si", 0.9996, 0.3327, 0.5538], ["C", 0.1667, 0.5, 0.5395], ["C", 0.3333, 0.8333, 0.5395], ["C", 0.1667, 1.0, 0.5395], ["C", 0.3333, 0.3333, 0.5395], ["C", 0.5, 0.6667, 0.5395], ["C", 0.5, 0.1667, 0.5395], ["C", 0.6667, 0.5, 0.5395], ["C", 0.8333, 0.8333, 0.5395], ["C", 0.6667, 1.0, 0.5395], ["C", 0.8333, 0.3333, 0.5395], ["C", 0.0, 0.6667, 0.5395], ["C", 0.0, 0.1667, 0.5395], ["Si", 0.1667, 0.5, 0.4974], ["Si", 0.3333, 0.8333, 0.4974], ["Si", 0.1667, 1.0, 0.4974], ["Si", 0.3333, 0.3333, 0.4974], ["Si", 0.5, 0.6667, 0.4974], ["Si", 0.5, 0.1667, 0.4974], ["Si", 0.6667, 0.5, 0.4974], ["Si", 0.8333, 0.8333, 0.4974], ["Si", 0.6667, 1.0, 0.4974], ["Si", 0.8333, 0.3333, 0.4974], ["Si", 0.0, 0.6667, 0.4974], ["Si", 0.0, 0.1667, 0.4974], ["C", 0.1667, 0.6667, 0.4833], ["C", 0.3333, 0.0, 0.4833], ["C", 0.1667, 0.1667, 0.4833], ["C", 0.3333, 0.5, 0.4833], ["C", 0.5, 0.8333, 0.4833], ["C", 0.5, 0.3333, 0.4833], ["C", 0.6667, 0.6667, 0.4833], ["C", 0.8333, 0.0, 0.4833], ["C", 0.6667, 0.1667, 0.4833], ["C", 0.8333, 0.5, 0.4833], ["C", 0.0, 0.8333, 0.4833], ["C", 0.0, 0.3333, 0.4833], ["Si", 0.1667, 0.6667, 0.4414], ["Si", 0.3333, 0.0, 0.4414], ["Si", 0.1667, 0.1667, 0.4414], ["Si", 0.3333, 0.5, 0.4414], ["Si", 0.5, 0.8333, 0.4414], ["Si", 0.5, 0.3333, 0.4414], ["Si", 0.6667, 0.6667, 0.4414], ["Si", 0.8333, 0.0, 0.4414], ["Si", 0.6667, 0.1667, 0.4414], ["Si", 0.8333, 0.5, 0.4414], ["Si", 0.0, 0.8333, 0.4414], ["Si", 0.0, 0.3333, 0.4414], ["C", 1.0, 0.5, 0.4275], ["C", 0.1667, 0.8333, 0.4275], ["C", 0.0, 0.0, 0.4275], ["C", 0.1667, 0.3333, 0.4275], ["C", 0.3333, 0.6667, 0.4275], ["C", 0.3333, 0.1667, 0.4275], ["C", 0.5, 0.5, 0.4275], ["C", 0.6667, 0.8333, 0.4275], ["C", 0.5, 1.0, 0.4275], ["C", 0.6667, 0.3333, 0.4275], ["C", 0.8333, 0.6667, 0.4275], ["C", 0.8333, 0.1667, 0.4275], ["Si", 1.0, 0.5, 0.3854], ["Si", 0.1667, 0.8333, 0.3854], ["Si", 0.0, 0.0, 0.3854], ["Si", 0.1667, 0.3333, 0.3854], ["Si", 0.3333, 0.6667, 0.3854], ["Si", 0.3333, 0.1667, 0.3854], ["Si", 0.5, 0.5, 0.3854], ["Si", 0.6667, 0.8333, 0.3854], ["Si", 0.5, 1.0, 0.3854], ["Si", 0.6667, 0.3333, 0.3854], ["Si", 0.8333, 0.6667, 0.3854], ["Si", 0.8333, 0.1667, 0.3854], ["C", 0.1667, 0.6667, 0.3714], ["C", 0.3333, 0.0, 0.3714], ["C", 0.1667, 0.1667, 0.3714], ["C", 0.3333, 0.5, 0.3714], ["C", 0.5, 0.8333, 0.3714], ["C", 0.5, 0.3333, 0.3714], ["C", 0.6667, 0.6667, 0.3714], ["C", 0.8333, 0.0, 0.3714], ["C", 0.6667, 0.1667, 0.3714], ["C", 0.8333, 0.5, 0.3714], ["C", 0.0, 0.8333, 0.3714], ["C", 0.0, 0.3333, 0.3714], ["H", 0.1667, 0.6667, 0.3476], ["H", 0.3333, 0.0, 0.3476], ["H", 0.1667, 0.1667, 0.3476], ["H", 0.3333, 0.5, 0.3476], ["H", 0.5, 0.8333, 0.3476], ["H", 0.5, 0.3333, 0.3476], ["H", 0.6667, 0.6667, 0.3476], ["H", 0.8333, 0.0, 0.3476], ["H", 0.6667, 0.1667, 0.3476], ["H", 0.8333, 0.5, 0.3476], ["H", 0.0, 0.8333, 0.3476], ["H", 0.0, 0.3333, 0.3476], ["Si", 0.9981, 0.5025, 0.9997], ["Si", 0.1645, 0.8347, 0.9998], ["Si", 0.9988, 0.9992, 0.0024], ["Si", 0.1652, 0.3314, 0.0009], ["Si", 0.331, 0.6656, 0.9999], ["Si", 0.3314, 0.1658, 0.0007], ["Si", 0.5016, 0.4986, 0.9999], ["Si", 0.6633, 0.8305, 0.0002], ["Si", 0.5005, 0.0012, 0.9988], ["Si", 0.6642, 0.3325, 0.9981], ["Si", 0.832, 0.6691, 0.9995], ["Si", 0.8352, 0.1671, 0.9988], ["C", 0.1649, 0.6676, 0.0134], ["C", 0.3335, 0.9997, 0.0132], ["C", 0.1662, 0.1673, 0.0149], ["C", 0.3326, 0.499, 0.0135], ["C", 0.4976, 0.8337, 0.0135], ["C", 0.4993, 0.3312, 0.0138], ["C", 0.6662, 0.6664, 0.0141], ["C", 0.831, 0.9994, 0.0138], ["C", 0.6673, 0.1671, 0.0125], ["C", 0.8307, 0.5001, 0.0127], ["C", 0.9987, 0.8323, 0.0147], ["C", 0.0001, 0.3355, 0.0134], ["Si", 0.1661, 0.6668, 0.0558], ["Si", 0.3338, 0.9997, 0.0557], ["Si", 0.167, 0.1672, 0.0565], ["Si", 0.3332, 0.4997, 0.0558], ["Si", 0.4995, 0.8337, 0.0557], ["Si", 0.5002, 0.3328, 0.0558], ["Si", 0.6668, 0.6667, 0.0559], ["Si", 0.8324, 0.9998, 0.0559], ["Si", 0.6667, 0.1667, 0.0552], ["Si", 0.8324, 0.4998, 0.0554], ["Si", 0.9994, 0.8325, 0.0563], ["Si", 0.9999, 0.3338, 0.0558], ["C", 0.1667, 0.5, 0.0699], ["C", 0.3333, 0.8333, 0.0699], ["C", 0.1667, 1.0, 0.0699], ["C", 0.3333, 0.3333, 0.0699], ["C", 0.5, 0.6667, 0.0699], ["C", 0.5, 0.1667, 0.0699], ["C", 0.6667, 0.5, 0.0699], ["C", 0.8333, 0.8333, 0.0699], ["C", 0.6667, 1.0, 0.0699], ["C", 0.8333, 0.3333, 0.0699], ["C", 0.0, 0.6667, 0.0699], ["C", 0.0, 0.1667, 0.0699], ["Si", 0.1667, 0.5, 0.112], ["Si", 0.3333, 0.8333, 0.112], ["Si", 0.1667, 1.0, 0.112], ["Si", 0.3333, 0.3333, 0.112], ["Si", 0.5, 0.6667, 0.112], ["Si", 0.5, 0.1667, 0.112], ["Si", 0.6667, 0.5, 0.112], ["Si", 0.8333, 0.8333, 0.112], ["Si", 0.6667, 1.0, 0.112], ["Si", 0.8333, 0.3333, 0.112], ["Si", 0.0, 0.6667, 0.112], ["Si", 0.0, 0.1667, 0.112], ["C", 0.1667, 0.6667, 0.126], ["C", 0.3333, 0.0, 0.126], ["C", 0.1667, 0.1667, 0.126], ["C", 0.3333, 0.5, 0.126], ["C", 0.5, 0.8333, 0.126], ["C", 0.5, 0.3333, 0.126], ["C", 0.6667, 0.6667, 0.126], ["C", 0.8333, 0.0, 0.126], ["C", 0.6667, 0.1667, 0.126], ["C", 0.8333, 0.5, 0.126], ["C", 0.0, 0.8333, 0.126], ["C", 0.0, 0.3333, 0.126], ["Si", 0.1667, 0.6667, 0.168], ["Si", 0.3333, 0.0, 0.168], ["Si", 0.1667, 0.1667, 0.168], ["Si", 0.3333, 0.5, 0.168], ["Si", 0.5, 0.8333, 0.168], ["Si", 0.5, 0.3333, 0.168], ["Si", 0.6667, 0.6667, 0.168], ["Si", 0.8333, 0.0, 0.168], ["Si", 0.6667, 0.1667, 0.168], ["Si", 0.8333, 0.5, 0.168], ["Si", 0.0, 0.8333, 0.168], ["Si", 0.0, 0.3333, 0.168], ["C", 1.0, 0.5, 0.1818], ["C", 0.1667, 0.8333, 0.1818], ["C", 0.0, 0.0, 0.1818], ["C", 0.1667, 0.3333, 0.1818], ["C", 0.3333, 0.6667, 0.1818], ["C", 0.3333, 0.1667, 0.1818], ["C", 0.5, 0.5, 0.1818], ["C", 0.6667, 0.8333, 0.1818], ["C", 0.5, 1.0, 0.1818], ["C", 0.6667, 0.3333, 0.1818], ["C", 0.8333, 0.6667, 0.1818], ["C", 0.8333, 0.1667, 0.1818], ["Si", 1.0, 0.5, 0.2239], ["Si", 0.1667, 0.8333, 0.2239], ["Si", 0.0, 0.0, 0.2239], ["Si", 0.1667, 0.3333, 0.2239], ["Si", 0.3333, 0.6667, 0.2239], ["Si", 0.3333, 0.1667, 0.2239], ["Si", 0.5, 0.5, 0.2239], ["Si", 0.6667, 0.8333, 0.2239], ["Si", 0.5, 1.0, 0.2239], ["Si", 0.6667, 0.3333, 0.2239], ["Si", 0.8333, 0.6667, 0.2239], ["Si", 0.8333, 0.1667, 0.2239], ["C", 0.1667, 0.6667, 0.238], ["C", 0.3333, 0.0, 0.238], ["C", 0.1667, 0.1667, 0.238], ["C", 0.3333, 0.5, 0.238], ["C", 0.5, 0.8333, 0.238], ["C", 0.5, 0.3333, 0.238], ["C", 0.6667, 0.6667, 0.238], ["C", 0.8333, 0.0, 0.238], ["C", 0.6667, 0.1667, 0.238], ["C", 0.8333, 0.5, 0.238], ["C", 0.0, 0.8333, 0.238], ["C", 0.0, 0.3333, 0.238], ["H", 0.1667, 0.6667, 0.2618], ["H", 0.3333, 0.0, 0.2618], ["H", 0.1667, 0.1667, 0.2618], ["H", 0.3333, 0.5, 0.2618], ["H", 0.5, 0.8333, 0.2618], ["H", 0.5, 0.3333, 0.2618], ["H", 0.6667, 0.6667, 0.2618], ["H", 0.8333, 0.0, 0.2618], ["H", 0.6667, 0.1667, 0.2618], ["H", 0.8333, 0.5, 0.2618], ["H", 0.0, 0.8333, 0.2618], ["H", 0.0, 0.3333, 0.2618], ["O", 0.4339, 0.798, 0.9118], ["Ga", 0.9949, 0.3432, 0.9434], ["Y", 0.0519, 0.4427, 0.8721], ["O", 0.9384, 0.0566, 0.8066], ["Y", 0.1949, 0.7045, 0.9285], ["O", 0.5239, 0.3362, 0.8317], ["O", 0.5054, 0.495, 0.9643], ["Ga", 0.0237, 0.7086, 0.8602], ["O", 0.6638, 0.8296, 0.6474], ["O", 0.1498, 0.9827, 0.7031], ["O", 0.072, 0.6305, 0.7658], ["O", 0.065, 0.6938, 0.8186], ["Ga", 0.7904, 0.6961, 0.7282], ["Y", 0.4869, 0.3073, 0.6724], ["Y", 0.7972, 0.4985, 0.9271], ["O", 0.4979, 0.0202, 0.6446], ["O", 0.1914, 0.1876, 0.8574], ["Ga", 0.5731, 0.782, 0.8859], ["O", 0.8915, 0.5103, 0.8649], ["O", 0.0249, 0.502, 0.646], ["O", 0.0191, 0.873, 0.8578], ["O", 0.0139, 0.0021, 0.9664], ["Ga", 0.5077, 0.7524, 0.8129], ["Y", 0.4753, 0.1892, 0.9265], ["O", 0.0234, 0.1572, 0.7192], ["O", 0.7133, 0.943, 0.9083], ["O", 0.1513, 0.4752, 0.9164], ["Ga", 0.1469, 0.0223, 0.8797], ["O", 0.6786, 0.3441, 0.6468], ["O", 0.6027, 0.6291, 0.7494], ["O", 0.6514, 0.0009, 0.7066], ["Ga", 0.838, 0.8608, 0.7952], ["O", 0.6452, 0.5282, 0.6971], ["O", 0.5901, 0.0704, 0.76], ["O", 0.769, 0.3252, 0.716], ["Y", 0.2258, 0.4898, 0.6752], ["O", 0.9138, 0.8022, 0.7629], ["O", 0.6014, 0.3771, 0.8968], ["O", 0.9894, 0.7065, 0.9141], ["O", 0.3602, 0.7492, 0.7883], ["Ga", 0.8944, 0.4639, 0.7442], ["O", 0.7824, 0.6855, 0.8129], ["O", 0.3104, 0.026, 0.8957], ["O", 0.238, 0.41, 0.7537], ["O", 0.9962, 0.503, 0.9621], ["O", 0.1096, 0.3772, 0.8294], ["Ga", 0.5784, 0.9055, 0.9408], ["Ga", 0.1707, 0.1619, 0.942], ["O", 0.3248, 0.6608, 0.9635], ["Ga", 0.0374, 0.1797, 0.8376], ["O", 0.6599, 0.3331, 0.9612], ["Ga", 0.9187, 0.652, 0.7898], ["Y", 0.518, 0.8244, 0.7416], ["O", 0.7844, 0.8127, 0.6988], ["O", 0.1679, 0.8344, 0.6462], ["O", 0.512, 0.5141, 0.6466], ["Y", 0.4656, 0.1349, 0.7922], ["Y", 0.4143, 0.3833, 0.8669], ["O", 0.8664, 0.3179, 0.9112], ["Ga", 0.6825, 0.6764, 0.6666], ["Ga", 0.1553, 0.9832, 0.663], ["O", 0.598, 0.1163, 0.8873], ["Y", 0.7834, 0.1319, 0.7877], ["O", 0.8519, 0.1768, 0.9625], ["Ga", 0.9974, 0.8452, 0.9419], ["Ga", 0.2311, 0.8245, 0.7973], ["O", 0.6527, 0.8228, 0.964], ["Ga", 0.6088, 0.1452, 0.7209], ["Y", 0.1512, 0.8082, 0.7291], ["O", 0.9071, 0.1923, 0.8642], ["O", 0.1561, 0.3187, 0.9627], ["Y", 0.8674, 0.0393, 0.6819], ["O", 0.4236, 0.2855, 0.7692], ["O", 0.95, 0.3345, 0.7655], ["O", 0.252, 0.9563, 0.768], ["O", 0.9178, 0.6278, 0.7181], ["O", 0.8286, 0.6574, 0.6469], ["O", 0.0003, 0.9952, 0.6465], ["Y", 0.5703, 0.4889, 0.7908], ["O", 0.3436, 0.9625, 0.8254], ["O", 0.6705, 0.1829, 0.8178], ["Y", 0.6861, 0.3134, 0.8557], ["O", 0.321, 0.1594, 0.9641], ["O", 0.5025, 0.5916, 0.8908], ["O", 0.5044, 0.0061, 0.961], ["O", 0.1876, 0.6993, 0.8755], ["Y", 0.4712, 0.8569, 0.6733], ["Y", 0.3727, 0.5152, 0.9331], ["O", 0.3508, 0.831, 0.7161], ["O", 0.1701, 0.3237, 0.6451], ["O", 0.0587, 0.0114, 0.9155], ["O", 0.7748, 0.4773, 0.7744], ["O", 0.4313, 0.5572, 0.8155], ["O", 0.8415, 0.6802, 0.9627], ["O", 0.8361, 0.1599, 0.6472], ["O", 0.0593, 0.4678, 0.7084], ["O", 0.338, 0.3578, 0.7012], ["O", 0.3113, 0.1478, 0.645], ["Ga", 0.0629, 0.3309, 0.7331], ["O", 0.6665, 0.8714, 0.7878], ["Y", 0.8651, 0.4824, 0.6769], ["Y", 0.1844, 0.5056, 0.7886], ["Y", 0.3952, 0.9186, 0.8678], ["O", 0.4511, 0.6617, 0.702], ["O", 0.3351, 0.6701, 0.6448], ["O", 0.5452, 0.8399, 0.8497], ["Y", 0.258, 0.1799, 0.7335], ["Ga", 0.4855, 0.5238, 0.7174], ["Ga", 0.775, 0.1279, 0.8943], ["O", 0.1553, 0.8348, 0.963], ["O", 0.4565, 0.1697, 0.7108], ["O", 0.3153, 0.2947, 0.9145]]}, "definitions": "The barrier for holes is the channel's valence edge less the insulator's, and that for electrons is the insulator's conduction edge less the channel's. By our own rule, the glass's valence edge passes over one filled level for every 20 anions, which in oxides usually puts it 0.2 to 0.7 eV under the highest, and with nitrogen can put it further. Its conduction edge passes over up to as many empty levels that are spread over fewer than ten atoms.", "run_times": ["r²SCAN and HSE06 on the channel's crystal (8 atoms): 8 s on 16 vCPUs (Intel Xeon).", "melt, quench and vibrations of the glass with PET-MAD, 6 runs (110 atoms): 2,255 to 2,352 s each on 4 vCPUs (AMD EPYC).", "r²SCAN relaxation of the glass in the DFT code, 6 runs (110 atoms): 158 to 882 s each on 16 vCPUs (AMD EPYC, Intel Xeon).", "levels of the glass in the DFT code, once with HSE06 and twice with dielectric-dependent PBE0, 6 runs (110 atoms): 280 to 1,529 s each on 16 vCPUs (AMD EPYC, Intel Xeon).", "melt and quench of the insulator on the channel with PET-MAD, 10 runs (280 atoms): 622 to 1,478 s each on 16 vCPUs (AMD EPYC, Intel Xeon).", "r²SCAN relaxation of the stack in the DFT code, 10 runs (376 atoms): 293 to 908 s each on 16 vCPUs (AMD EPYC, Intel Xeon)."]}